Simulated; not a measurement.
{"formula": "InB3O6", "space_group": "C2", "property": "relaxed structure and formation energy", "method": {"name": "r²SCAN", "program": "dft", "known_error": "On oxides and halides in our tests, it missed measured formation enthalpies by 0.07 eV per atom and volumes by 1% on average. Its competing phases and elements may have used any of our builds. Put on one zero, their energies agreed within 0.13 meV per atom in nine of ten, but about one magnetic run in fifty ended in another state."}, "notes": ["A learned potential took the relaxation's first steps, and DFT finished it. No distortion of lower symmetry was looked for, except any that an order of spins or orbitals brings, so the crystal may be unstable against one.", "The hull is built from a list of measured and predicted phases of these elements, in the same method. Most of those were relaxed by a learned potential and then loosely by DFT, which in a few left the potential's cell as it was.", "A label such as B1 counts that element's sites, in the structure's order.", "Our list of phases has no other structure of this formula, so none was compared.", "The gap in r²SCAN is typically 20 to 30% too narrow, by our tests."], "structure": {"cell": {"a": 6.169, "b": 5.973, "c": 6.522, "beta": 93.1}, "sites": [["In", "2a", 0, 0, 0], ["B", "2b", 0, 0.9042, 0.5], ["B", "4c", 0.2184, 0.2054, 0.7054], ["O", "4c", 0.0514, 0.0472, 0.6829], ["O", "4c", 0.1851, 0.7701, 0.4622], ["O", "4c", 0.2475, 0.7648, 0.0918]], "relaxed_in": "r²SCAN", "before_relaxation": {"source": "a calculated one, made by putting other elements into a structure from the Materials Project or the Crystallography Open Database and relaxing it with the learned potential PET-OMat", "space_group": "C2", "cell": {"a": 6.209, "b": 6.111, "c": 6.576, "beta": 92.79}, "sites": [["In", "2a", 0, 0, 0], ["B", "2b", 0, 0.9133, 0.5], ["B", "4c", 0.2194, 0.2117, 0.7065], ["O", "4c", 0.054, 0.0539, 0.6826], ["O", "4c", 0.1845, 0.7811, 0.4596], ["O", "4c", 0.2479, 0.7671, 0.0901]]}}, "values": {"formation_energy_eV_per_atom": -2.372, "energy_above_hull_meV_per_atom": 43, "cohesive_energy_eV_per_atom": 6.17, "band_gap_eV": 4.13, "gap_is_direct": false, "least_direct_gap_eV": 4.43, "density_g_per_cm3": 3.37, "volume_Å3_per_atom": 12.0, "magnetic_order": "none", "dimensions_of_bonding": 3, "is_polar": true, "nearest_neighbours_Å": {"B–O": 1.33, "In–O": 2.13}, "neighbours": {"In": "6 O (2 at 2.13, 2 at 2.14 and 2 at 2.32 Å)", "B1": "4 O (2 at 1.43 and 2 at 1.49 Å)", "B2": "3 O (1 at 1.33, 1 at 1.37 and 1 at 1.40 Å)", "O1": "2 B at 1.40 and 1.49 Å (127° apart) and 1 In at 2.13 Å", "O2": "2 B at 1.33 and 1.43 Å (135° apart)", "O3": "1 B at 1.37 Å and 2 In at 2.14 and 2.32 Å"}, "lowest_mixture_of_other_formulas": [{"formula": "B2O3", "space_group": "P3_121", "share_of_atoms": 0.5, "formation_energy_eV_per_atom": -2.544, "structure_is_from": "the Materials Project"}, {"formula": "InBO3", "space_group": "R-3c", "share_of_atoms": 0.5, "formation_energy_eV_per_atom": -2.287, "structure_is_from": "the Materials Project"}], "energy_above_that_mixture_meV_per_atom": 43}, "notes_on_the_results": {"notes": ["Through its 6 O, In shares edges with 2 B, and corners with 4 In (In–O–In 149°) and 4 B. Through its 4 O, B1 shares corners with 2 In and 4 B (B–O–B 127 to 135°). Through its 3 O, B2 shares an edge with 1 In, and corners with 1 In and 2 B (B–O–B 127 to 135°).", "The formation energy is relative to tetragonal In, α-rhombohedral B and O₂ molecules.", "No moments survive from a start with parallel spins.", "The band gap is indirect, from the zone-boundary point k = (1, 0, 0) to Γ. The least direct gap lies at Γ. Here k is in the reciprocal axes of the conventional cell."]}, "run_times": {"relaxation_and_ground_state": ["The learned potential PET-MAD, first guess at the structure, which DFT may not use (10 atoms): 20 s on 4 vCPUs (AMD EPYC).", "r²SCAN single point (10 atoms, 72 k-points, spin-polarised): 11 s on 4 vCPUs (Intel Xeon 6975P-C).", "r²SCAN single point (10 atoms, 324 k-points): 7 s on 16 vCPUs (AMD EPYC).", "r²SCAN relaxation (10 atoms, 72 k-points, 7 steps): 6 s on 4 vCPUs (AMD EPYC 9R45).", "r²SCAN single point with band energies, 2 runs (10 atoms, 72 k-points): 4 s (bands at 10 k-points) and 16 s (bands at 162 k-points) on 4 vCPUs (Intel Xeon 6975P-C).", "Together these used 5.7 vCPU-minutes."]}}